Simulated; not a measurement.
{"material": "amorphous Al₅₄Hf₂₅La₂₁ oxide", "nominal_atomic_percent": {"Al": 20.57, "Hf": 9.52, "La": 8.0, "O": 61.9}, "how_its_cells_were_made": "The learned potential PET-MAD-S 1.6 cooled 6 melts of about 98 atoms (starting temperature 4000 to 4400 K) at 89 to 96 K/ps, with its pressure corrected to DFT's, to 45% of their starting temperature, and then to 300 K in a few ps. VASP, in r²SCAN+rVV10 without spin, then relaxed each glass's atoms and volume at 0 K. Springs kept the hot anions from pairing. So fast a quench leaves more disorder than a real glass has, and the composition may really crystallise or unmix.", "cell": "Number 1 of 6. One cell's values scatter about the glass's.", "atoms_in_the_cell": {"Al": 20, "Hf": 9, "La": 8, "O": 60}, "structure": {"method": "A learned potential's quench, last relaxed in r²SCAN+rVV10 by our DFT code.", "cubic_cell_side_angstrom": 10.764, "positions_angstrom": {"Al": [[7.81, 5.98, 6.45], [2.93, 9.06, 0.41], [6.57, 3.24, 5.29], [10.3, 4.46, 6.9], [0.51, 0.71, 4.68], [6.21, 7.7, 8.65], [7.3, 2.3, 0.1], [1.47, 6.59, 5.7], [7.21, 0.06, 8.39], [10.75, 8.48, 0.55], [10.22, 1.52, 7.83], [9.53, 0.39, 1.94], [3.24, 7.39, 8.15], [10.25, 2.57, 10.28], [6.53, 0.58, 2.65], [1.67, 3.78, 1.36], [4.14, 9.98, 8.7], [5.94, 3.55, 2.09], [3.79, 1.66, 6.48], [4.95, 8.83, 2.56]], "Hf": [[6.87, 6.13, 3.13], [10.25, 5.78, 0.98], [3.45, 6.24, 3.03], [4.47, 2.04, 9.67], [1.15, 4.0, 4.59], [2.07, 3.91, 8.41], [8.44, 0.39, 5.66], [1.64, 0.76, 0.11], [2.65, 9.11, 5.43]], "La": [[10.32, 8.06, 3.97], [3.37, 0.93, 3.19], [4.4, 5.01, 6.34], [9.7, 8.24, 7.84], [9.03, 3.21, 3.24], [7.32, 9.11, 0.39], [4.53, 5.71, 10.45], [6.43, 8.7, 5.33]], "O": [[5.43, 10.29, 1.73], [10.74, 3.25, 8.14], [5.84, 9.44, 8.85], [2.4, 10.3, 1.63], [3.53, 0.02, 10.19], [9.64, 9.46, 1.52], [6.54, 8.05, 2.57], [0.53, 7.25, 1.73], [0.46, 4.22, 2.6], [3.06, 6.96, 6.39], [9.85, 7.24, 10.38], [5.51, 1.99, 2.84], [1.17, 9.92, 4.28], [1.41, 2.08, 4.1], [10.1, 3.57, 5.43], [0.43, 4.07, 0.02], [6.77, 4.59, 6.43], [6.7, 4.17, 3.77], [2.63, 2.98, 6.73], [2.98, 4.75, 4.31], [4.92, 6.68, 8.1], [1.21, 9.35, 10.47], [2.75, 5.16, 1.36], [4.38, 0.91, 7.96], [7.85, 0.83, 1.45], [4.23, 3.81, 8.73], [2.42, 2.21, 1.42], [3.06, 0.39, 5.55], [5.08, 6.55, 4.25], [1.22, 5.04, 6.66], [8.97, 9.16, 5.67], [4.31, 9.3, 4.13], [5.49, 3.05, 0.34], [3.79, 7.89, 1.62], [3.58, 8.21, 9.75], [5.34, 5.27, 1.95], [2.24, 7.45, 4.11], [9.76, 0.72, 3.67], [10.54, 1.54, 1.06], [2.39, 2.35, 9.69], [8.74, 5.89, 2.19], [0.25, 5.95, 4.57], [7.86, 6.66, 4.81], [8.53, 1.11, 7.65], [9.34, 5.82, 7.26], [7.34, 7.46, 7.34], [6.47, 1.14, 9.7], [6.51, 7.15, 10.28], [7.17, 10.49, 4.01], [7.86, 2.18, 4.98], [10.58, 0.78, 6.27], [0.13, 1.08, 9.4], [5.0, 2.63, 5.68], [2.49, 5.84, 8.87], [8.38, 9.63, 9.15], [8.63, 2.87, 9.95], [7.6, 3.4, 1.51], [6.77, 10.53, 6.66], [3.27, 9.14, 7.44], [0.77, 8.12, 6.27]]}}, "density": {"method": "The volume that VASP's r²SCAN+rVV10 gave after the learned potential's quench.", "known_error": "It was 4% from the measured density (root mean square) in 45 oxide glasses and dense films.", "g_per_cm3": 5.62}, "thermal_conductivity": {"method": "Calculated by the harmonic theory of Allen and Feldman, in r²SCAN+rVV10 without spin, by our plane-wave PAW DFT code. That relaxed the cell's atoms again at its volume, to 0.003 eV/Å, and found its force constants by perturbation theory, at 500 eV and Γ. They were interpolated to 4×4×4 wavevectors, with the long-ranged forces of the Born charges. A mode's diffusivity sums its couplings to the others by the heat flux, and we gave that sum's delta function a Gaussian's standard deviation of 1.3 meV, which is four spacings of the lower half of the modes. The modes have Bose–Einstein statistics, and the structure is frozen at every temperature. Anharmonicity, the long free paths of sound waves, any electrons' heat and a film's interfaces are left out.", "known_error": "It usually reads low, and it failed its check on films. For about 55 bulk oxide glasses at room temperature, it gave a median 0.8 of the measured value, and 0.65 to 1.1 for eight in ten. About a quarter of those were measured as diffusivities, which we multiplied by our own heat capacities. For 19 oxide and nitride films the median was 0.8 too, but that range was 0.5 to 1.6, and it predicted the changes between one laboratory's films no better than assuming none. In–Zn and In–Ga–Zn oxides read 0.45 to 0.75, and no oxide of Hf or Zr could be checked. Other temperatures are nearly unchecked, and the cold values can be much lower still, as Si₃N₄'s was at 100 K.", "at_300_k_w_per_m_k": 0.817, "along_x_y_and_z_at_300_k_w_per_m_k": [0.796, 0.868, 0.787], "by_temperature_w_per_m_k": {"100 K": 0.363, "150 K": 0.529, "200 K": 0.656, "250 K": 0.749, "300 K": 0.817, "400 K": 0.904, "500 K": 0.953, "600 K": 0.983}}, "dielectric_response": {"method": "Perturbation theory in r²SCAN+rVV10 by our DFT code, on a shifted 2×2×2 mesh, with the ions' part from the harmonic modes at Γ. One soft mode can dominate that part in a cell.", "known_error": "These weren't themselves checked against measurements. In 356 oxide cells both constants were a median 2% above those of a method in VASP, whose static constant erred by about 25% against measured oxides. That one was 1.6 to 1.8 times too high for five of nine films with much La or Zr, and only 0.4 to 0.6 of the four highest measured constants, those of Nb₂O₅, SrTa₂O₆, LaLuO₃ and a bismuth borate.", "electronic_dielectric_constant": 3.5, "static_dielectric_constant": 15.1, "mean_born_charges_e": {"Al": 2.76, "Hf": 4.65, "La": 4.05, "O": -2.16}}, "run_times": ["r²SCAN+rVV10 relaxation, perturbation theory with a field and Allen–Feldman sums in our DFT code (97 atoms): 599 s on 16 vCPUs (AMD EPYC)."]}